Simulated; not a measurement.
{"formula": "Sc11Cu4Zn9", "space_group": "Cmmm", "property": "magnetic ground state among collinear orders", "method": {"name": "r²SCAN", "program": "dft", "known_error": "On metals with no moment on V to Ni or in an f shell in our tests, it told rightly whether a magnet has a net moment or is an antiferromagnet in 4 of 7, gave moments to 7 of 18 that have no magnetic order, and made weak magnets' moments several times too large. Its competing phases and elements may have used any of our builds. Put on one zero, their energies agreed within 0.13 meV per atom in nine of ten, but about one magnetic run in fifty ended in another state."}, "structure": {"cell": {"a": 13.089, "b": 19.623, "c": 3.314}, "sites": [["Sc", "2a", 0, 0, 0], ["Sc", "4g", 0.2851, 0, 0], ["Sc", "4i", 0, 0.1654, 0], ["Sc", "4i", 0, 0.3608, 0], ["Sc", "8p", 0.2417, 0.1713, 0], ["Cu", "8q", 0.147, 0.4031, 0.5], ["Zn", "2c", 0.5, 0, 0.5], ["Zn", "8q", 0.1059, 0.2628, 0.5], ["Zn", "8q", 0.1399, 0.0736, 0.5]], "relaxed_in": "r²SCAN", "starting_structure": "a calculated one from the Alexandria database"}, "values": {"magnetic_order": "none", "kind_of_order_is_decided_in_this_method": true, "net_moment_μB_per_formula_unit": 0.0}, "ground_state": {"method": "r²SCAN", "program": "dft", "energy_above_hull_meV_per_atom": 19}, "notes_on_the_results": {"notes": ["No lower state came from starting with parallel or opposed spins."]}}